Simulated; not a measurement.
{"formula": "Pb2MnReO6", "space_group": "I4mm", "property": "altermagnetism and spin splitting", "method": {"name": "r²SCAN+U (U = 1.7 eV on Mn)", "program": "dft", "known_error": "Its classing of a given order agreed with a second analysis for all 137 antiferromagnets in our tests, so it is as sure as the calculated order and structure."}, "notes": ["These values belong to the calculated collinear order, which may well not be the real one, and another order would have others.", "The values leave out spin–orbit coupling.", "The remaining notes are on the crystal's structure and ground state.", "The magnetic orders were compared without spin–orbit coupling, which is strong on Re, and can change which is lowest.", "r²SCAN+U can choose the wrong magnetic order, or give one to a crystal that really has none."], "caution": "The crystal's structure or ground state is in some doubt; see the notes after the results.", "structure": {"cell": {"a": 5.642, "c": 8.754}, "sites": [["Pb", "4b", 0, 0.5, 0], ["Mn", "2a", 0, 0, 0.2348], ["Re", "2a", 0, 0, 0.6912], ["O", "2a", 0, 0, 0.4643], ["O", "2a", 0, 0, 0.8931], ["O", "8c", 0.2435, 0.2435, 0.6651]], "relaxed_in": "r²SCAN+U (U = 1.7 eV on Mn)", "starting_structure": "a calculated one from the Materials Project"}, "values": {"is_altermagnet": false, "largest_spin_moment_within_a_sphere_μB": 4.01}, "ground_state": {"method": "r²SCAN+U", "program": "dft", "energy_above_hull_meV_per_atom": 6, "magnetic_order": "antiferromagnetic"}, "notes_on_the_results": {"notes": ["In the calculated order, spins are parallel out to 5.64 Å, and opposed in all of the Mn–Mn pairs at 5.92 Å and in none at 7.98 Å. The real crystal's pattern can be another.", "It isn't an altermagnet, since a translation takes one spin's atoms to the other's, which makes the two spins' bands the same at every k-point. None of the orders that were searched is one.", "The remaining notes are on the crystal's structure and ground state.", "The crystal's relaxation began in space group Fm-3m with 10 atoms in the primitive cell, and didn't keep that symmetry.", "Against the structure on which the magnetic orders were first compared, the lowest one's relaxation strains the crystal by up to 7.5% and shifts atoms by up to 0.38 Å.", "The crystal has moments on Re, which has no U, and in our tests on such compounds so narrow a gap in r²SCAN+U was typically a seventh of HSE06's."]}}